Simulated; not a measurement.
{"material": "amorphous Nb₀.₈Si₀.₂O₂.₄ on Si", "family": "amorphous insulators on silicon, germanium and other cubic channels", "design": {"channel": "Si", "host": "Nb", "guest": "Si", "share": 0.2, "nitrogen": 0}, "what": "one periodic stack of amorphous Nb₀.₈Si₀.₂O₂.₄ and Si(001), with two interfaces", "formula": "Nb28O100Si95", "method": "A stack is periodic, with two abrupt interfaces on Si(001), and has no native oxide, interlayer, hydrogen or fixed charge. The insulator has just enough extra anions to take the electrons of the faces' cut bonds. The insulator was melted and quenched between the faces by the learned potential PET-MAD, with every mass set to 25 u, under restraints that keep the channel whole, its back bonds free of anions, the anions apart and the film unpolarised. Then r²SCAN relaxed it for up to about eight steps at one k-point, with the channel's inner planes held, and lined up the two sides by the potentials at their atoms. The insulator's edges are medians over 6 cells of the glass alone, which PET-MAD quenched and r²SCAN relaxed. They are from PBE0 with 1/ε∞ of exact exchange, in one snapshot of PET-MAD's zero-point and 300 K vibrations. The channel's edges are HSE06's at r²SCAN's lattice, with the valence edge raised as spin–orbit coupling raises r²SCAN's. The code is our DFT code, but for the channel's lattice and spin–orbit shift and the glass's ε∞, which are VASP's.", "check_against_measurements": {"summary": "This method failed its check, against internal photoemission from one group on 12 channels and photoemission from seven groups on silicon. Between channels, a change in the insulator's conduction edge over the channel's valence edge was 0.68 eV off (root mean square), where 0.5 was allowed and predicting no change gives 0.70. A change of insulator was 0.69 eV off for electrons, against 0.64, and 0.87 for holes, against 0.92. Without silica, both were about twice as far off as predicting no change. Against internal photoemission, the conduction edges of insulators other than silica lay 0.5 eV too low on silicon, on average, and 0.5 eV too high on germanium. Barriers for holes were 0.7 eV too high on average, and Al₂O₃'s and HfO₂'s on silicon 0.9 to 2.3 eV too high. Nine of the alloy channels weren't compared, SiGe among them. The channel's gap, which the barrier for electrons subtracts, is unchecked, as are the density, the permittivity and the bonds.", "properties": {}}, "caveats": ["The potential feels no long-range field, and it sets where the ions near the interface end up, and so the interface's dipole. Melting eight pairs again in r²SCAN moved their mean barriers by up to 0.7 eV, and the standard errors leave that out.", "A stack has a gap if r²SCAN gives it over 0.3 eV at its one k-point. The others are averaged in, and the mean is unsound if they are the majority.", "By our own rule, a cell is partly crystallised if its cations' strongest Bragg peak is over half a perfect crystal's. Glassy ones have 0.15 to 0.4 of it, and some lie between.", "The hybrid's gaps of these glasses can miss those of real films by about 2 eV either way. Silica's is 9.9 eV against a measured 8.9 (Afanas'ev and Stesmans, 2000)."], "this_stack": {"electron_barrier_ev": null, "hole_barrier_ev": null, "r2scan_gap_at_one_k_point_ev": 0.01}, "mean_of_all_stacks": {"electron_barrier_ev": null, "hole_barrier_ev": null, "percent_with_a_gap": 10.0}, "partly_crystallised": false, "strongest_bragg_peak_of_the_cations": 0.222, "mean_atom_of_the_channel_faces": {"bonds_to_insulator_anions": 2.125, "bonds_to_insulator_cations": 0.0, "bonds_along_the_face": 0.0, "share_with_under_four_bonds": 0.0}, "largest_force_left_ev_angstrom": 0.442, "quench_ps": 13.8, "structure_from_learned_potential": {"lattice_angstrom": [[10.88, 0.0, 0.0], [0.0, 10.88, 0.0], [0.0, 0.0, 38.903]], "sites_fractional": [["Si", 0.9696, 0.9764, 0.3528], ["Si", 0.2748, 0.2787, 0.3518], ["Si", 0.0153, 0.5307, 0.3466], ["Si", 0.2258, 0.727, 0.3515], ["Si", 0.5228, 0.0252, 0.3509], ["Si", 0.72, 0.2351, 0.3469], ["Si", 0.4927, 0.4714, 0.3517], ["Si", 0.7781, 0.757, 0.3513], ["Si", 0.1262, 0.3773, 0.3166], ["Si", 0.3748, 0.1282, 0.3164], ["Si", 0.1225, 0.8766, 0.3173], ["Si", 0.3792, 0.6228, 0.3187], ["Si", 0.6181, 0.372, 0.3108], ["Si", 0.8726, 0.124, 0.3167], ["Si", 0.627, 0.8709, 0.3185], ["Si", 0.8788, 0.6327, 0.3105], ["Si", 0.0004, 0.2496, 0.2815], ["Si", 0.2491, 0.0008, 0.2816], ["Si", 0.0053, 0.7572, 0.2783], ["Si", 0.2526, 0.5017, 0.281], ["Si", 0.4945, 0.2462, 0.2781], ["Si", 0.7485, 0.9976, 0.281], ["Si", 0.5002, 0.7497, 0.2821], ["Si", 0.7501, 0.5005, 0.2791], ["Si", 0.125, 0.125, 0.2447], ["Si", 0.375, 0.375, 0.2447], ["Si", 0.125, 0.625, 0.2447], ["Si", 0.375, 0.875, 0.2447], ["Si", 0.625, 0.125, 0.2447], ["Si", 0.875, 0.375, 0.2447], ["Si", 0.625, 0.625, 0.2447], ["Si", 0.875, 0.875, 0.2447], ["Si", 0.0, 0.0, 0.2097], ["Si", 0.25, 0.25, 0.2097], ["Si", 0.0, 0.5, 0.2097], ["Si", 0.25, 0.75, 0.2097], ["Si", 0.5, 0.0, 0.2097], ["Si", 0.75, 0.25, 0.2097], ["Si", 0.5, 0.5, 0.2097], ["Si", 0.75, 0.75, 0.2097], ["Si", 0.125, 0.375, 0.1748], ["Si", 0.375, 0.125, 0.1748], ["Si", 0.125, 0.875, 0.1748], ["Si", 0.375, 0.625, 0.1748], ["Si", 0.625, 0.375, 0.1748], ["Si", 0.875, 0.125, 0.1748], ["Si", 0.625, 0.875, 0.1748], ["Si", 0.875, 0.625, 0.1748], ["Si", 0.0, 0.25, 0.1398], ["Si", 0.25, 0.0, 0.1398], ["Si", 0.0, 0.75, 0.1398], ["Si", 0.25, 0.5, 0.1398], ["Si", 0.5, 0.25, 0.1398], ["Si", 0.75, 0.0, 0.1398], ["Si", 0.5, 0.75, 0.1398], ["Si", 0.75, 0.5, 0.1398], ["Si", 0.125, 0.125, 0.1049], ["Si", 0.375, 0.375, 0.1049], ["Si", 0.125, 0.625, 0.1049], ["Si", 0.375, 0.875, 0.1049], ["Si", 0.625, 0.125, 0.1049], ["Si", 0.875, 0.375, 0.1049], ["Si", 0.625, 0.625, 0.1049], ["Si", 0.875, 0.875, 0.1049], ["Si", 0.0006, 0.9969, 0.0714], ["Si", 0.2509, 0.2525, 0.0701], ["Si", 0.9979, 0.505, 0.0697], ["Si", 0.2496, 0.7495, 0.0696], ["Si", 0.4955, 0.001, 0.0676], ["Si", 0.7452, 0.2557, 0.0702], ["Si", 0.5039, 0.4928, 0.0696], ["Si", 0.7432, 0.7606, 0.0708], ["Si", 0.1242, 0.3764, 0.0363], ["Si", 0.3694, 0.132, 0.0318], ["Si", 0.1258, 0.8788, 0.0362], ["Si", 0.3714, 0.6137, 0.037], ["Si", 0.6411, 0.3881, 0.0309], ["Si", 0.8611, 0.1148, 0.0402], ["Si", 0.6263, 0.8827, 0.0318], ["Si", 0.88, 0.6481, 0.0379], ["Si", 0.0014, 0.2257, 0.0109], ["Si", 0.2318, 0.0926, 0.9842], ["Si", 0.9723, 0.8004, 0.0011], ["Si", 0.2467, 0.4957, 0.9986], ["Si", 0.5305, 0.2365, 0.0008], ["Si", 0.7597, 0.0094, 0.9951], ["Si", 0.5201, 0.7177, 0.0057], ["Si", 0.7536, 0.5498, 0.9982], ["O", 0.4906, 0.2495, 0.9557], ["Nb", 0.0657, 0.6204, 0.7131], ["O", 0.7822, 0.3057, 0.9242], ["O", 0.6034, 0.1654, 0.607], ["O", 0.8689, 0.5445, 0.7727], ["O", 0.9129, 0.9551, 0.7102], ["Nb", 0.5459, 0.8544, 0.7454], ["Nb", 0.3372, 0.9135, 0.4166], ["O", 0.2578, 0.2987, 0.7301], ["O", 0.6003, 0.3671, 0.8715], ["O", 0.8036, 0.5406, 0.8905], ["O", 0.8524, 0.1936, 0.57], ["O", 0.2189, 0.0277, 0.4306], ["O", 0.4042, 0.8548, 0.4526], ["Nb", 0.0076, 0.5787, 0.9433], ["O", 0.8472, 0.5384, 0.9654], ["Nb", 0.5917, 0.2813, 0.6422], ["O", 0.003, 0.7381, 0.9644], ["O", 0.4204, 0.7559, 0.9756], ["O", 0.1148, 0.3258, 0.8667], ["O", 0.2662, 0.6111, 0.7771], ["Nb", 0.8472, 0.0852, 0.9031], ["Nb", 0.9617, 0.3566, 0.4565], ["O", 0.4255, 0.4423, 0.7417], ["O", 0.0905, 0.1169, 0.9948], ["O", 0.4078, 0.7807, 0.9054], ["O", 0.7433, 0.351, 0.7677], ["O", 0.5528, 0.933, 0.9582], ["O", 0.7397, 0.6051, 0.6359], ["O", 0.753, 0.3235, 0.379], ["O", 0.5619, 0.2237, 0.747], ["O", 0.662, 0.0972, 0.8951], ["O", 0.849, 0.2177, 0.8636], ["O", 0.2073, 0.8863, 0.8872], ["Nb", 0.3921, 0.8817, 0.9437], ["O", 0.1326, 0.8204, 0.8226], ["Nb", 0.7725, 0.6886, 0.7805], ["O", 0.753, 0.3546, 0.6425], ["O", 0.2714, 0.785, 0.3877], ["O", 0.6506, 0.3007, 0.5328], ["Nb", 0.7601, 0.4898, 0.3956], ["O", 0.7409, 0.9471, 0.5799], ["Nb", 0.7632, 0.0854, 0.599], ["O", 0.8701, 0.9021, 0.9924], ["O", 0.8897, 0.3534, 0.5038], ["O", 0.9241, 0.4975, 0.378], ["O", 0.6385, 0.1523, 0.6746], ["O", 0.3817, 0.3769, 0.363], ["Nb", 0.0058, 0.918, 0.7474], ["O", 0.7497, 0.6686, 0.3839], ["O", 0.6071, 0.9676, 0.7174], ["O", 0.2173, 0.2275, 0.3876], ["O", 0.0657, 0.2023, 0.4627], ["O", 0.9477, 0.2951, 0.7967], ["Si", 0.3806, 0.1324, 0.8202], ["O", 0.0419, 0.5882, 0.8265], ["O", 0.6297, 0.1298, 0.9888], ["Nb", 0.2621, 0.3756, 0.8622], ["Nb", 0.9161, 0.1394, 0.818], ["Nb", 0.5794, 0.0894, 0.9365], ["O", 0.0922, 0.7649, 0.7378], ["O", 0.8062, 0.0051, 0.8438], ["Nb", 0.3815, 0.873, 0.8634], ["O", 0.9716, 0.1704, 0.9267], ["O", 0.9774, 0.2822, 0.4096], ["Si", 0.715, 0.4736, 0.6167], ["Si", 0.305, 0.0337, 0.7518], ["O", 0.6898, 0.7311, 0.7317], ["Nb", 0.7555, 0.0308, 0.6884], ["Nb", 0.2415, 0.437, 0.7611], ["O", 0.6093, 0.591, 0.7778], ["O", 0.7296, 0.8484, 0.6717], ["O", 0.4529, 0.7179, 0.7259], ["Nb", 0.2051, 0.6569, 0.8199], ["O", 0.3596, 0.7548, 0.8321], ["O", 0.3685, 0.255, 0.842], ["O", 0.5272, 0.106, 0.8159], ["Nb", 0.7969, 0.3358, 0.5441], ["Si", 0.9195, 0.3002, 0.9416], ["Si", 0.7067, 0.2104, 0.7573], ["O", 0.8912, 0.808, 0.7721], ["Nb", 0.6516, 0.9896, 0.8234], ["O", 0.7843, 0.4639, 0.5804], ["O", 0.825, 0.4473, 0.8318], ["O", 0.4304, 0.0324, 0.9147], ["O", 0.1217, 0.6238, 0.361], ["O", 0.7417, 0.1307, 0.7925], ["O", 0.5806, 0.4979, 0.3845], ["O", 0.9107, 0.2916, 0.9826], ["O", 0.2242, 0.3836, 0.8033], ["O", 0.5551, 0.9048, 0.8552], ["O", 0.7639, 0.0412, 0.9497], ["O", 0.086, 0.4814, 0.7432], ["Nb", 0.0664, 0.9075, 0.8619], ["O", 0.3182, 0.1365, 0.7822], ["O", 0.0668, 0.4708, 0.4585], ["O", 0.0125, 0.035, 0.3894], ["O", 0.1666, 0.9954, 0.7445], ["O", 0.8722, 0.8677, 0.363], ["O", 0.9048, 0.6461, 0.692], ["O", 0.9662, 0.0374, 0.7821], ["O", 0.6294, 0.6306, 0.9891], ["O", 0.6447, 0.8659, 0.7875], ["O", 0.83, 0.0586, 0.6451], ["O", 0.3475, 0.4112, 0.9774], ["O", 0.2542, 0.9608, 0.9652], ["O", 0.9453, 0.9531, 0.9004], ["O", 0.3688, 0.0917, 0.7172], ["Nb", 0.0947, 0.1569, 0.4168], ["O", 0.324, 0.0173, 0.8408], ["Nb", 0.908, 0.6208, 0.857], ["O", 0.0272, 0.6241, 0.8983], ["O", 0.462, 0.981, 0.3869], ["O", 0.7687, 0.6834, 0.8273], ["O", 0.7838, 0.1465, 0.7267], ["O", 0.5687, 0.4356, 0.6168], ["Nb", 0.54, 0.573, 0.7349], ["Nb", 0.7455, 0.6827, 0.6798], ["Nb", 0.7556, 0.3759, 0.8771], ["O", 0.8022, 0.4548, 0.4395], ["O", 0.3976, 0.9223, 0.763], ["O", 0.1828, 0.6094, 0.6841], ["O", 0.6264, 0.1282, 0.3611], ["O", 0.0118, 0.4062, 0.9308], ["O", 0.2586, 0.1993, 0.9555], ["O", 0.937, 0.7871, 0.8593], ["Nb", 0.4212, 0.2567, 0.7184], ["O", 0.4521, 0.3096, 0.6742], ["O", 0.3325, 0.3632, 0.9089], ["O", 0.1569, 0.5564, 0.9696], ["Si", 0.3501, 0.3108, 0.9465], ["Si", 0.8505, 0.41, 0.7917], ["O", 0.6353, 0.5429, 0.6961], ["O", 0.2645, 0.5522, 0.8546], ["O", 0.0474, 0.0705, 0.8449]]}, "structure_after_r2scan": {"lattice_angstrom": [[10.88, 0.0, 0.0], [0.0, 10.88, 0.0], [0.0, 0.0, 38.903]], "sites_fractional": [["Si", 0.971, 0.9752, 0.3517], ["Si", 0.2764, 0.2777, 0.3507], ["Si", 0.0151, 0.5293, 0.3457], ["Si", 0.226, 0.7255, 0.3505], ["Si", 0.5236, 0.024, 0.3503], ["Si", 0.7206, 0.2348, 0.3462], ["Si", 0.4932, 0.4714, 0.3504], ["Si", 0.7787, 0.7568, 0.3503], ["Si", 0.126, 0.3757, 0.3161], ["Si", 0.3751, 0.1264, 0.3159], ["Si", 0.1235, 0.8761, 0.3166], ["Si", 0.3797, 0.6228, 0.3179], ["Si", 0.6193, 0.372, 0.31], ["Si", 0.8738, 0.124, 0.3162], ["Si", 0.6269, 0.8702, 0.3179], ["Si", 0.8787, 0.6319, 0.3098], ["Si", 0.0004, 0.2491, 0.2811], ["Si", 0.2492, 0.0003, 0.2811], ["Si", 0.0054, 0.757, 0.2782], ["Si", 0.2525, 0.5011, 0.2809], ["Si", 0.4944, 0.2456, 0.2781], ["Si", 0.7489, 0.9976, 0.281], ["Si", 0.5002, 0.7496, 0.2816], ["Si", 0.7503, 0.5004, 0.2788], ["Si", 0.125, 0.125, 0.2447], ["Si", 0.375, 0.375, 0.2447], ["Si", 0.125, 0.625, 0.2447], ["Si", 0.375, 0.875, 0.2447], ["Si", 0.625, 0.125, 0.2447], ["Si", 0.875, 0.375, 0.2447], ["Si", 0.625, 0.625, 0.2447], ["Si", 0.875, 0.875, 0.2447], ["Si", 0.0, 0.0, 0.2097], ["Si", 0.25, 0.25, 0.2097], ["Si", 0.0, 0.5, 0.2097], ["Si", 0.25, 0.75, 0.2097], ["Si", 0.5, 0.0, 0.2097], ["Si", 0.75, 0.25, 0.2097], ["Si", 0.5, 0.5, 0.2097], ["Si", 0.75, 0.75, 0.2097], ["Si", 0.125, 0.375, 0.1748], ["Si", 0.375, 0.125, 0.1748], ["Si", 0.125, 0.875, 0.1748], ["Si", 0.375, 0.625, 0.1748], ["Si", 0.625, 0.375, 0.1748], ["Si", 0.875, 0.125, 0.1748], ["Si", 0.625, 0.875, 0.1748], ["Si", 0.875, 0.625, 0.1748], ["Si", 0.0, 0.25, 0.1398], ["Si", 0.25, 0.0, 0.1398], ["Si", 0.0, 0.75, 0.1398], ["Si", 0.25, 0.5, 0.1398], ["Si", 0.5, 0.25, 0.1398], ["Si", 0.75, 0.0, 0.1398], ["Si", 0.5, 0.75, 0.1398], ["Si", 0.75, 0.5, 0.1398], ["Si", 0.125, 0.125, 0.1049], ["Si", 0.375, 0.375, 0.1049], ["Si", 0.125, 0.625, 0.1049], ["Si", 0.375, 0.875, 0.1049], ["Si", 0.625, 0.125, 0.1049], ["Si", 0.875, 0.375, 0.1049], ["Si", 0.625, 0.625, 0.1049], ["Si", 0.875, 0.875, 0.1049], ["Si", 0.0056, 0.9935, 0.071], ["Si", 0.2541, 0.2493, 0.0698], ["Si", 0.0011, 0.5007, 0.0699], ["Si", 0.2486, 0.7518, 0.0689], ["Si", 0.4992, 0.9981, 0.0683], ["Si", 0.7464, 0.2554, 0.0705], ["Si", 0.5033, 0.4943, 0.0691], ["Si", 0.7457, 0.7571, 0.0708], ["Si", 0.127, 0.3729, 0.0356], ["Si", 0.3792, 0.1288, 0.0326], ["Si", 0.1449, 0.8943, 0.0328], ["Si", 0.3726, 0.6171, 0.0359], ["Si", 0.6441, 0.3886, 0.0311], ["Si", 0.8688, 0.1193, 0.041], ["Si", 0.6305, 0.8818, 0.032], ["Si", 0.8844, 0.6437, 0.0383], ["Si", 0.0054, 0.2245, 0.0086], ["Si", 0.2323, 0.068, 0.99], ["Si", 0.9815, 0.7977, 0.0047], ["Si", 0.2492, 0.4923, 0.9986], ["Si", 0.5407, 0.232, 0.0025], ["Si", 0.7721, 0.0069, 0.9975], ["Si", 0.5249, 0.7188, 0.0045], ["Si", 0.7553, 0.5489, 0.9995], ["O", 0.5006, 0.2485, 0.9586], ["Nb", 0.0511, 0.5811, 0.6955], ["O", 0.8069, 0.2812, 0.9173], ["O", 0.5839, 0.1093, 0.5943], ["O", 0.8584, 0.4922, 0.7667], ["O", 0.8999, 0.9132, 0.6997], ["Nb", 0.532, 0.7998, 0.7373], ["Nb", 0.3423, 0.9066, 0.4161], ["O", 0.2336, 0.2567, 0.7188], ["O", 0.5977, 0.3133, 0.8719], ["O", 0.8031, 0.4966, 0.8791], ["O", 0.838, 0.1442, 0.5613], ["O", 0.2231, 0.0215, 0.4292], ["O", 0.4081, 0.844, 0.4517], ["Nb", 0.004, 0.5798, 0.9458], ["O", 0.8459, 0.5345, 0.9648], ["Nb", 0.5617, 0.2196, 0.6307], ["O", 0.0031, 0.7357, 0.9663], ["O", 0.4333, 0.7571, 0.9725], ["O", 0.1199, 0.2787, 0.8679], ["O", 0.2469, 0.564, 0.7727], ["Nb", 0.8634, 0.0783, 0.9055], ["Nb", 0.9634, 0.3525, 0.4533], ["O", 0.4081, 0.3893, 0.7356], ["O", 0.0878, 0.1116, 0.993], ["O", 0.4152, 0.7882, 0.9021], ["O", 0.7264, 0.3076, 0.7519], ["O", 0.5719, 0.9292, 0.9567], ["O", 0.6985, 0.551, 0.6278], ["O", 0.7541, 0.3228, 0.3782], ["O", 0.543, 0.1759, 0.7344], ["O", 0.6816, 0.0762, 0.8968], ["O", 0.8551, 0.1706, 0.8578], ["O", 0.2012, 0.8469, 0.8792], ["Nb", 0.406, 0.888, 0.942], ["O", 0.1285, 0.7701, 0.8167], ["Nb", 0.7653, 0.6379, 0.7746], ["O", 0.7193, 0.2993, 0.6346], ["O", 0.2746, 0.7808, 0.3866], ["O", 0.6474, 0.2576, 0.5206], ["Nb", 0.7595, 0.4898, 0.3948], ["O", 0.7306, 0.8973, 0.5669], ["Nb", 0.7461, 0.0325, 0.5881], ["O", 0.8762, 0.8961, 0.9952], ["O", 0.89, 0.3322, 0.5001], ["O", 0.924, 0.4947, 0.3769], ["O", 0.6126, 0.0879, 0.6618], ["O", 0.3828, 0.3765, 0.3612], ["Nb", 0.9911, 0.8703, 0.7365], ["O", 0.7502, 0.6689, 0.3828], ["O", 0.5958, 0.9112, 0.7091], ["O", 0.2223, 0.2256, 0.3867], ["O", 0.0718, 0.2015, 0.4611], ["O", 0.9229, 0.2453, 0.7857], ["Si", 0.3661, 0.0966, 0.8125], ["O", 0.0323, 0.5468, 0.8282], ["O", 0.6431, 0.1274, 0.9894], ["Nb", 0.2676, 0.3284, 0.8651], ["Nb", 0.8969, 0.0907, 0.8077], ["Nb", 0.5969, 0.0871, 0.9382], ["O", 0.0813, 0.7289, 0.7177], ["O", 0.7838, 0.9676, 0.8303], ["Nb", 0.3702, 0.8345, 0.8573], ["O", 0.9974, 0.1634, 0.9247], ["O", 0.9814, 0.2762, 0.4074], ["Si", 0.6833, 0.4188, 0.6087], ["Si", 0.2914, 0.9856, 0.7454], ["O", 0.6743, 0.672, 0.7234], ["Nb", 0.7368, 0.9776, 0.6774], ["Nb", 0.2181, 0.3945, 0.7507], ["O", 0.604, 0.5419, 0.7729], ["O", 0.7098, 0.7934, 0.6626], ["O", 0.4381, 0.6571, 0.7215], ["Nb", 0.201, 0.6103, 0.8161], ["O", 0.3542, 0.6999, 0.8301], ["O", 0.3487, 0.2221, 0.8333], ["O", 0.5123, 0.0758, 0.8069], ["Nb", 0.7883, 0.2922, 0.5368], ["Si", 0.9398, 0.295, 0.9375], ["Si", 0.6878, 0.1652, 0.7439], ["O", 0.886, 0.7485, 0.7596], ["Nb", 0.6322, 0.9508, 0.8109], ["O", 0.762, 0.4124, 0.5739], ["O", 0.7722, 0.3732, 0.8197], ["O", 0.4418, 0.0474, 0.9183], ["O", 0.1207, 0.6235, 0.3597], ["O", 0.7201, 0.0884, 0.7792], ["O", 0.5802, 0.4987, 0.3832], ["O", 0.9206, 0.2883, 0.9784], ["O", 0.1772, 0.3288, 0.789], ["O", 0.5394, 0.8762, 0.8454], ["O", 0.786, 0.0379, 0.9524], ["O", 0.0753, 0.4533, 0.7281], ["Nb", 0.0612, 0.8809, 0.8538], ["O", 0.3041, 0.0946, 0.7743], ["O", 0.0675, 0.4679, 0.4552], ["O", 0.0175, 0.0322, 0.3879], ["O", 0.1522, 0.9461, 0.7399], ["O", 0.8727, 0.8674, 0.3615], ["O", 0.8823, 0.5893, 0.6786], ["O", 0.9384, 0.985, 0.7715], ["O", 0.6346, 0.6309, 0.9881], ["O", 0.6352, 0.8126, 0.7791], ["O", 0.8124, 0.0003, 0.634], ["O", 0.3459, 0.4107, 0.9754], ["O", 0.2647, 0.9523, 0.9628], ["O", 0.957, 0.9489, 0.8923], ["O", 0.3462, 0.0434, 0.7096], ["Nb", 0.102, 0.1516, 0.416], ["O", 0.3144, 0.9803, 0.834], ["Nb", 0.9116, 0.606, 0.8572], ["O", 0.0037, 0.6337, 0.8992], ["O", 0.4659, 0.977, 0.3864], ["O", 0.7767, 0.6386, 0.8209], ["O", 0.764, 0.1025, 0.7129], ["O", 0.5399, 0.3731, 0.6054], ["Nb", 0.5322, 0.5161, 0.7302], ["Nb", 0.7206, 0.628, 0.6715], ["Nb", 0.7535, 0.329, 0.868], ["O", 0.803, 0.4526, 0.4384], ["O", 0.3865, 0.876, 0.7562], ["O", 0.1586, 0.5635, 0.6639], ["O", 0.6261, 0.1285, 0.3598], ["O", 0.0205, 0.4105, 0.9274], ["O", 0.2674, 0.184, 0.9621], ["O", 0.9226, 0.7777, 0.8508], ["Nb", 0.3952, 0.2095, 0.7089], ["O", 0.4244, 0.2489, 0.6637], ["O", 0.3387, 0.3265, 0.9103], ["O", 0.1546, 0.5536, 0.9704], ["Si", 0.3543, 0.2924, 0.9503], ["Si", 0.8219, 0.3561, 0.7812], ["O", 0.6156, 0.4854, 0.6896], ["O", 0.2592, 0.4934, 0.8489], ["O", 0.0428, 0.0299, 0.83]]}, "definitions": "The barrier for holes is the channel's valence edge less the insulator's, and that for electrons is the insulator's conduction edge less the channel's. By our own rule, the glass's valence edge passes over one filled level for every 20 anions, which in oxides usually puts it 0.2 to 0.7 eV under the highest, and with nitrogen can put it further. Its conduction edge passes over up to as many empty levels that are spread over fewer than ten atoms.", "notes_on_the_results": {"why_null": "Most of this design's stacks have no gap, so charge can cross their interfaces and pin the line-up. The mean barriers are left null, as are those of each stack with no gap."}, "run_times": ["r²SCAN and HSE06 on the channel's crystal in our DFT code (8 atoms): 26 s on 16 vCPUs (Intel Xeon).", "melt, quench and vibrations of the glass with PET-MAD, 6 runs (102 atoms): 1,927 to 2,257 s each on 4 vCPUs (AMD EPYC).", "r²SCAN relaxation of the glass in our DFT code, 6 runs (102 atoms): 293 to 1,144 s each on 16 vCPUs (AMD EPYC, Intel Xeon).", "levels of the glass in our DFT code, once with HSE06 and twice with dielectric-dependent PBE0, 6 runs (102 atoms): 356 to 1,213 s each on 16 vCPUs (AMD EPYC, Intel Xeon).", "melt and quench of the insulator on the channel with PET-MAD, 10 runs (223 atoms): 582 to 1,445 s each on 16 vCPUs (AMD EPYC, Intel Xeon).", "r²SCAN relaxation of the stack in our DFT code, 10 runs (223 atoms): 152 to 342 s each on 16 vCPUs (AMD EPYC, Intel Xeon)."]}